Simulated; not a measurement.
{"material": "amorphous Si₂₀S₅₃Te₂₇", "nominal_atomic_percent": {"S": 53.0, "Si": 20.0, "Te": 27.0}, "how_its_cells_were_made": "A learned potential (a NEP) cooled 6 melts of about 100 atoms (starting temperature 1200 K) at 0.7 K/ps, under 0.3 GPa, and another, PET-MAD, annealed them. VASP, in r²SCAN+rVV10 without spin, then relaxed each glass's atoms and volume at 0 K. The melts were cooled under a load, which was chosen to bring six trial glasses near their measured densities. So fast a quench leaves more disorder than a real glass has, and the composition may really crystallise or unmix.", "cell": "Number 1 of 6. One cell's values scatter about the glass's.", "atoms_in_the_cell": {"S": 53, "Si": 20, "Te": 27}, "structure": {"method": "A learned potential's quench, last relaxed in r²SCAN+rVV10 by our DFT code.", "cubic_cell_side_angstrom": 14.446, "positions_angstrom": {"S": [[13.36, 5.76, 12.45], [2.62, 12.86, 11.75], [4.36, 14.44, 14.32], [2.1, 13.19, 5.08], [13.99, 12.58, 13.55], [9.72, 9.22, 13.06], [3.44, 1.1, 2.94], [7.93, 4.88, 1.39], [2.49, 14.17, 8.48], [12.48, 10.27, 11.15], [1.78, 3.87, 3.12], [3.41, 9.1, 0.11], [10.7, 12.73, 12.24], [5.19, 10.74, 4.3], [12.88, 8.28, 5.53], [9.93, 5.43, 5.45], [13.79, 13.53, 10.45], [6.5, 2.91, 8.82], [11.5, 10.9, 7.58], [4.65, 7.94, 6.86], [3.68, 3.34, 0.11], [14.26, 8.69, 8.44], [13.43, 11.93, 3.94], [1.43, 6.16, 0.49], [10.79, 7.84, 8.44], [9.48, 0.88, 2.74], [7.89, 13.07, 6.21], [5.57, 4.57, 6.18], [7.16, 14.06, 12.23], [11.89, 2.09, 12.96], [10.76, 13.85, 2.22], [1.23, 1.15, 12.85], [7.3, 6.39, 8.64], [0.57, 9.11, 2.19], [1.8, 9.61, 5.68], [13.87, 14.25, 6.58], [0.1, 9.03, 13.42], [8.1, 9.83, 7.11], [0.05, 0.72, 3.14], [5.19, 5.77, 14.01], [6.99, 2.47, 14.04], [1.43, 6.4, 6.1], [3.53, 7.34, 3.56], [5.23, 0.96, 6.08], [12.12, 10.69, 1.04], [8.98, 10.4, 10.16], [12.32, 7.18, 0.92], [3.97, 5.17, 9.28], [4.5, 1.55, 11.46], [1.88, 2.15, 6.02], [5.44, 3.94, 2.75], [13.46, 3.93, 1.09], [8.21, 2.18, 5.73]], "Si": [[1.49, 8.31, 0.43], [10.46, 10.68, 11.66], [5.84, 4.01, 0.63], [13.41, 9.0, 0.79], [3.56, 3.1, 2.19], [12.76, 12.29, 11.84], [0.68, 13.66, 12.12], [2.94, 7.8, 5.54], [5.86, 4.88, 8.29], [9.84, 9.76, 8.31], [12.36, 8.93, 7.5], [3.18, 0.3, 12.58], [5.79, 1.01, 13.1], [13.78, 5.81, 0.08], [7.12, 0.39, 5.29], [0.04, 13.62, 4.63], [6.36, 2.66, 6.69], [1.72, 1.89, 3.9], [0.37, 8.23, 6.43], [1.56, 0.13, 6.64]], "Te": [[5.98, 11.15, 0.35], [11.36, 3.07, 7.3], [5.61, 8.59, 3.39], [9.13, 9.35, 4.95], [10.34, 4.62, 10.32], [4.49, 12.21, 2.48], [11.16, 3.25, 0.64], [7.88, 5.75, 10.95], [3.53, 7.54, 8.98], [0.22, 2.94, 10.02], [3.63, 8.66, 12.1], [1.06, 4.98, 11.56], [10.14, 2.09, 11.36], [12.28, 2.54, 4.81], [13.4, 4.63, 8.2], [9.84, 9.97, 0.91], [7.79, 13.71, 8.53], [8.2, 6.84, 4.56], [3.72, 12.1, 7.82], [7.22, 14.24, 2.85], [11.19, 12.7, 4.37], [5.77, 12.03, 9.49], [8.03, 12.81, 14.14], [9.31, 5.53, 13.97], [7.02, 7.33, 14.37], [6.34, 8.89, 12.08], [11.48, 4.97, 3.62]]}}, "density": {"method": "The volume that VASP's r²SCAN+rVV10 gave after the learned potential's quench.", "known_error": "It was about 4% under the measured density in 32 chalcogenide glasses and films.", "g_per_cm3": 3.14}, "thermal_conductivity": {"method": "Calculated by the harmonic theory of Allen and Feldman, in r²SCAN+rVV10 without spin, by our plane-wave PAW DFT code. That relaxed the cell's atoms again at its volume, to 0.003 eV/Å, and found its force constants by perturbation theory, at 300 eV and Γ. They were interpolated to 4×4×4 wavevectors, with the long-ranged forces of the Born charges. A mode's diffusivity sums its couplings to the others by the heat flux, and we gave that sum's delta function a Gaussian's standard deviation of 0.58 meV, which is four spacings of the lower half of the modes. The modes have Bose–Einstein statistics, and the structure is frozen at every temperature. Anharmonicity, the long free paths of sound waves, any electrons' heat and a film's interfaces are left out.", "known_error": "It usually reads low, and it failed its check on changes. For about 35 chalcogenide glasses and films at room temperature, it gave a median of about 0.75 of the measured value, and 0.6 to 1.15 for eight in ten. Most bulk selenides read about 0.7, as did Ge₂Sb₂Te₅, the best-measured film, while one laboratory's films and two Te-rich glasses mostly read high. It followed the changes among bulk Ge–Ga–Se glasses, but among like tellurides it did worse than assuming none. Other temperatures are unchecked, and many such glasses soften or crystallise below 600 K.", "at_300_k_w_per_m_k": 0.13, "along_x_y_and_z_at_300_k_w_per_m_k": [0.156, 0.116, 0.117], "by_temperature_w_per_m_k": {"100 K": 0.11, "150 K": 0.119, "200 K": 0.124, "250 K": 0.127, "300 K": 0.13, "400 K": 0.133, "500 K": 0.134, "600 K": 0.135}}, "dielectric_response": {"method": "Perturbation theory in r²SCAN+rVV10 by our DFT code, on one shifted k-point, with the ions' part from the harmonic modes at Γ. One soft mode can dominate that part in a cell.", "known_error": "These weren't checked against measurements, and defect levels in a quenched cell's gap can inflate them. In 99 chalcogenide cells the electronic constant was a median 6% above that of a method in VASP, and the static one 9%.", "electronic_dielectric_constant": 5.74, "static_dielectric_constant": 8.23, "mean_born_charges_e": {"S": -1.24, "Si": 2.56, "Te": 0.53}}, "run_times": ["r²SCAN+rVV10 relaxation, perturbation theory with a field and Allen–Feldman sums in our DFT code (100 atoms): 525 s on 16 vCPUs (AMD EPYC)."]}